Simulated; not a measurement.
{"formula": "Ni5Rh5Ir2", "space_group": "C2/m", "property": "magnetic ground state among collinear orders", "method": {"name": "r²SCAN", "program": "dft", "known_error": "On metals of V to Ni other than oxides and halides in our tests, it told rightly whether a magnet has a net moment or is an antiferromagnet in 82 of 96, made strong magnets' net moments 14% too large on average, and gave moments to 13 of 22 that have no magnetic order. Its competing phases and elements may have used any of our builds. Put on one zero, their energies agreed within 0.13 meV per atom in nine of ten, but about one magnetic run in fifty ended in another state."}, "notes": ["The moments are spins alone, and a site's is that within a sphere whose radius is about 0.4 of its atom's shortest bond.", "A label such as Ni1 counts that element's sites, in the structure's order.", "The values with spin–orbit coupling rest on a further run, with no atom moved and the spins started along c. All the others leave it out.", "The polarisation is averaged over about 0.1 eV.", "Moments that are too large can reverse the polarisation's sign, as they do in iron.", "In our tests r²SCAN made most magnetic metals' net moments too large, a few by over half. A weak moment can be several times too large, and even a large one may not be real."], "caution": "Some of these results are doubtful; see the notes after them.", "values": {"magnetic_order": "ferromagnetic", "kind_of_order_is_decided_in_this_method": true, "net_moment_μB_per_formula_unit": 5.78, "magnetisation_T": 0.44, "site_moments_μB": {"Ni1": 0.76, "Ni2": 0.6, "Ni3": 0.74, "Rh1": 0.58, "Rh2": 0.33, "Rh3": 0.33, "Ir": 0.38}, "spin_polarisation_at_fermi_level_percent": 0, "with_spin_orbit": {"sizes_of_spin_moments_μB": {"Ni": {"from": 0.57, "to": 0.71}, "Rh": {"from": 0.3, "to": 0.55}, "Ir": 0.33}, "net_spin_moment_μB_per_formula_unit": 5.39}, "without_it_on_the_same_k_points": {"sizes_of_spin_moments_μB": {"Ni": {"from": 0.6, "to": 0.77}, "Rh": {"from": 0.33, "to": 0.58}, "Ir": 0.39}, "net_spin_moment_μB_per_formula_unit": 5.82}, "list_of_orders": [{"order": "parallel spins", "energy_meV_per_magnetic_atom": 0}, {"order": "no moments", "energy_meV_per_magnetic_atom": 16.6}]}, "structure": {"cell": {"a": 11.219, "b": 3.654, "c": 8.32, "beta": 117.37}, "sites": [["Ni", "2a", 0, 0, 0], ["Ni", "4i", 0.0793, 0, 0.7469], ["Ni", "4i", 0.1662, 0, 0.4996], ["Rh", "2d", 0, 0.5, 0.5], ["Rh", "4i", 0.2489, 0, 0.2542], ["Rh", "4i", 0.3358, 0, 0.0049], ["Ir", "4i", 0.4167, 0, 0.7471]], "relaxed_in": "r²SCAN", "starting_structure": "a calculated one from the Alexandria database"}, "ground_state": {"method": "r²SCAN", "program": "dft", "energy_above_hull_meV_per_atom": 47}, "notes_on_the_results": {"notes": ["By their coarse meshes of k-points, the list's energies can be several meV off.", "This is the lowest state found from 13 collinear starts. The list's distances and energies, per magnetic atom, are from rougher runs with fewer k-points, on the structure relaxed from parallel spins. With the two compared states relaxed and with the full k-points, the best other state lies 14.8 meV per magnetic atom higher. The atoms that count as magnetic here are all of the Ni, 1/5 of the Rh and all of the Ir."]}}